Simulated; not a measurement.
{"formula": "Mg14ZnMnO16", "space_group": "P4/mmm", "property": "Bader charges", "method": {"name": "r²SCAN+U (U = 1.7 eV on Mn), with Bader's analysis of the density", "program": "our DFT code", "known_error": "In our tests on over 100 crystals, our DFT code's and VASP's mean charges of an element differed by 0.01 e in the median, and by about 0.3 e at most, in perchlorates, where our DFT code's match a calculation with all the electrons."}, "notes": ["Sites are numbered by element in the order of the structure's list, and are given only where an element's atoms differ by 0.05 e or more.", "A Bader charge is not an oxidation state: in a salt it's usually smaller, and in an alloy it also counts how the atoms share the space.", "Our own script averages the atoms' charges, and gives any maximum of the density on a bond between two like atoms of a non-metal or metalloid to those atoms.", "The remaining notes are on the crystal's structure and ground state.", "In our tests on oxides of divalent Mn or Ni, the gap in r²SCAN with a U was mostly too narrow, by up to 1.8 eV.", "r²SCAN+U can choose the wrong magnetic order, or give one to a crystal that really has none."], "values": {"mean_charges_e": {"Mg": 1.74, "Zn": 1.3, "Mn": 1.46, "O": -1.7}, "charges_of_unlike_sites_e": {"O1": -1.6, "O2": -1.65, "O3": -1.74, "O4": -1.74, "O5": -1.67, "O6": -1.7}, "mean_basin_volumes_Å3": {"Mg": 4.5, "Zn": 8.5, "Mn": 9.0, "O": 13.9}}, "structure": {"cell": {"a": 8.456, "c": 4.228}, "sites": [["Mg", "2e", 0, 0.5, 0.5], ["Mg", "4k", 0.2488, 0.2488, 0.5], ["Mg", "4l", 0.2497, 0, 0], ["Mg", "4n", 0.2477, 0.5, 0], ["Zn", "1b", 0, 0, 0.5], ["Mn", "1d", 0.5, 0.5, 0.5], ["O", "1a", 0, 0, 0], ["O", "1c", 0.5, 0.5, 0], ["O", "2f", 0, 0.5, 0], ["O", "4j", 0.2499, 0.2499, 0], ["O", "4m", 0.2519, 0, 0.5], ["O", "4o", 0.2427, 0.5, 0.5]], "relaxed_in": "r²SCAN+U (U = 1.7 eV on Mn)", "starting_structure": "a calculated one from the Materials Project"}, "ground_state": {"method": "r²SCAN+U", "program": "our DFT code", "energy_above_hull_meV_per_atom": 13, "magnetic_order": "antiferromagnetic"}, "run_times": {"this_property": ["Our DFT code, r²SCAN+U single point with Bader charges (64 atoms, 90 k-points, spin-polarised): 70 s on 16 vCPUs (AMD EPYC)."]}}